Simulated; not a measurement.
{"formula": "PbCdZnF6", "space_group": "P-31c", "property": "band gap", "method": {"name": "HSE06, without phonons or spin–orbit coupling, but for the values that name the coupling", "program": "dft", "known_error": "In our tests on ten halides of Tl or Pb, HSE06 without spin–orbit coupling missed the measured gap by 0.3 eV on average, either way."}, "notes": ["HSE06's band edges were sought on its k-mesh, at points where the ground state's bands lie at or near their edges, and where its own levels pointed to a narrower gap. So a place that symmetry doesn't fix is usually taken from those bands, and is only rough.", "The change that spin–orbit coupling makes to the gap is from HSE06 made self-consistent with it.", "In our tests on five halides of Tl or Pb, HSE06's gap with the coupling was 0.4 to 1.0 eV narrower than the measured one.", "Coordinates of k are in the reciprocal axes of the conventional cell."], "values": {"band_gap_eV": 5.18, "gap_type": "indirect", "valence_top_at": "near k = (0.34, 0.32, 0.49)", "conduction_bottom_at": "Γ", "least_direct_gap_eV": 5.66, "least_direct_gap_at": "Γ", "band_gap_with_spin_orbit_eV": 4.95, "least_direct_gap_with_spin_orbit_eV": 5.44}, "structure": {"cell": {"a": 5.618, "c": 10.244}, "sites": [["Pb", "2b", 0, 0, 0], ["Cd", "2c", "1/3", "2/3", 0.25], ["Zn", "2d", "2/3", "1/3", 0.25], ["F", "12i", 0.0263, 0.371, 0.6399]], "relaxed_in": "r²SCAN", "starting_structure": "a calculated one from the Alexandria database"}, "ground_state": {"method": "r²SCAN", "program": "dft", "energy_above_hull_meV_per_atom": 42, "band_gap_eV": 4.1, "band_gap_with_spin_orbit_eV": 3.89, "magnetic_order": "none"}, "run_times": {"this_property": ["HSE06 single point with band energies, 2 runs (18 atoms): 27 s (18 k-points, bands at 1 k-point) and 41 s (32 k-points, bands at 2 k-points) on 16 vCPUs (Intel Xeon).", "HSE06+SOC single point with band energies (18 atoms, 18 k-points, bands at 1 k-point): 93 s on 32 vCPUs (Intel Xeon).", "Together these used 68 vCPU-minutes."]}}